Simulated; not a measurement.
{"formula": "KNa2RhH6", "space_group": "P-3m1", "property": "orbital make-up of the electronic states", "method": {"name": "r²SCAN, with Löwdin's projections of the states", "program": "our DFT code", "known_error": "In our tests on 61 crystals, our DFT code and VASP agreed within 0.05 eV on a centre and 1 point on a share nine times in ten, but another choice of orbitals often changes a share by 10 to 60% of itself, and typically moves a centre by 0.1 eV, or by 0.3 for an early metal's d and 0.7 for a metal's p."}, "notes": ["Our DFT code projects the states on free atoms' orbitals, made orthogonal by Löwdin's method, and our own script averages over energy, so counts and shares are approximate.", "A shell's centre is the mean energy of the middle 80% of its filled states, over all its element's atoms, and its marks are the means around their 10% and 90% points. Its count includes its share of the bonds, so a formally empty shell has one too.", "Energies are from the valence-band top, and states are counted down to −12 eV, or −17 for K 3p. A shell may have gaps between its marks, so its centre is a mean and needn't be a level. Weight in a distant band can pull a mark far out, and the centre too.", "The shares of the highest filled and the lowest empty state are means over any states that are degenerate with them. Those within 0.3 eV can differ, since a flatter band nearby can outweigh that state.", "The remaining notes are on the crystal's structure and ground state.", "The gap in r²SCAN is typically 20 to 30% too narrow, by our tests."], "caution": "Some of these results are doubtful; see the notes after them.", "values": {"filled_shells": {"K 3p": {"electrons_per_atom": 6.0, "centre_eV": -13.12, "lower_mark_eV": -13.2, "upper_mark_eV": -12.9}, "Rh 4d": {"electrons_per_atom": 8.4, "centre_eV": -0.89, "lower_mark_eV": -3.4, "upper_mark_eV": 0.0}, "H 1s": {"electrons_per_atom": 1.3, "centre_eV": -1.79, "lower_mark_eV": -4.1, "upper_mark_eV": -0.5}}, "shares_within_0.3_eV_of_the_valence_band_top_percent": {"Rh 4d": 93, "H 1s": 6, "the rest": 2}, "shares_within_0.3_eV_of_the_conduction_band_bottom_percent": {"H 1s": 10, "Rh 4d": 2, "the rest": 89}, "shares_of_the_highest_filled_state_percent": {"Rh 4d": 99, "the rest": 1}, "shares_of_the_lowest_empty_state_percent": {"H 1s": 5, "the rest": 94}}, "structure": {"cell": {"a": 5.291, "c": 6.616}, "sites": [["K", "1a", 0, 0, 0], ["Na", "2d", "1/3", "2/3", 0.4277], ["Rh", "1b", 0, 0, 0.5], ["H", "6i", 0.1453, 0.8547, 0.6504]], "relaxed_in": "r²SCAN", "starting_structure": "a calculated one from the Alexandria database"}, "ground_state": {"method": "r²SCAN", "program": "our DFT code", "energy_above_hull_meV_per_atom": 36, "magnetic_order": "none"}, "notes_on_the_results": {"notes": ["The highest energy at which K 3p holds most of the states is −12.92 eV, and the next band begins 8.05 eV above that.", "The rest of the states lies in shells that aren't named, such as most elements' outer s, or in no orbital, as between the atoms. At the conduction-band bottom it is so large that the named shells are a poor description. Most metals' empty p shells aren't projected on, so their neighbours' counts and shares take in part of that weight."]}, "run_times": {"this_property": ["Our DFT code, r²SCAN single point with density of states (10 atoms, 144 k-points, 1,296-point k-mesh for the density of states): 6 s on 16 vCPUs (Intel Xeon)."]}}